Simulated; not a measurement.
{"formula": "RhCuAuIn", "space_group": "Pmmm", "property": "plasma frequency and Fermi velocity", "method": {"name": "r²SCAN", "program": "The DFT code and BoltzTraP2 26.3.1", "known_error": "In our tests on 28 metals, its plasma frequencies missed the measured ones by 13% in the median and were mostly too high, most of all in the magnets Fe and FeSn, at 1.7 and 2.6 times the measured."}, "notes": ["BoltzTraP2 interpolated the bands from 510 irreducible k-points. The sums over the Fermi surface are at 300 K, without spin–orbit coupling. The plasma frequency is Drude's, unscreened. All electrons are taken to have one mean free path λ, which isn't calculated. Correlations that make electrons heavier are left out."], "structure": {"cell": {"a": 3.808, "b": 3.895, "c": 4.21}, "sites": [["Rh", "1a", 0, 0, 0], ["Cu", "1d", 0.5, 0, 0.5], ["Au", "1g", 0, 0.5, 0.5], ["In", "1f", 0.5, 0.5, 0]], "relaxed_in": "r²SCAN", "starting_structure": "a calculated one from the Alexandria database"}, "values": {"plasma_frequency_eV": 4.73, "rms_fermi_velocity_1e5_m_per_s": 7.91, "resistivity_times_mean_free_path_1e-16_ohm_m2": 18.5, "lowest_plasma_frequency_eV": 3.3, "highest_plasma_frequency_eV": 5.5, "resistivity_times_mean_free_path_along_best_axis_1e-16_ohm_m2": 14.1, "resistivity_times_mean_free_path_along_worst_axis_1e-16_ohm_m2": 32.8}, "ground_state": {"method": "r²SCAN", "program": "dft", "energy_above_hull_meV_per_atom": 43, "magnetic_order": "none"}, "notes_on_the_results": {"notes": ["The plasma frequency is 5.50 eV along a, 5.10 along b and 3.30 along c, with a root mean square of 4.73. On their own k-mesh, these sums have 0.21 states per eV and atom at the Fermi level.", "The resistivity times λ is 14.1 × 10⁻¹⁶ Ω m² along a, 16.4 along b and 32.8 along c, with a harmonic mean of 18.5."]}, "run_times": {"this_property": ["r²SCAN single point with band energies, 3 runs (4 atoms, 686 k-points): from 13 s (bands at 200 k-points) to 17 s (bands at 320 k-points) on 4 vCPUs (AMD EPYC), summing to 44 s.", "BoltzTraP2, band interpolation and Boltzmann transport, 2 runs (4 atoms, 4 bands): 8 s (200 irreducible k-points) and 8 s (510 irreducible k-points) on 4 vCPUs (Intel Xeon).", "Together these used 4.0 vCPU-minutes."]}}